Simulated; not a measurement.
{"formula": "Ca2YAu", "space_group": "P4mm", "property": "electric field gradients and quadrupole couplings", "method": {"name": "r²SCAN", "program": "dft", "known_error": "These runs use the DFT code's usual PAW data, as the ground state did."}, "notes": ["The gradients are for atoms at rest. Vzz is the tensor's principal value of largest size. A coupling is the size of eQVzz/h, for the isotope's tabulated quadrupole moment Q (Stone, IAEA, INDC(NDS)-0833, 2021). A site's number counts its element's sites in the structure's order.", "Spin–orbit coupling is left out, which can move the gradients at and beside Au. In our tests it moved some heavy elements' by next to nothing, and Bi's in Bi₂Se₃ by over half.", "The gradients are those of the magnetic state, whose order, uneven filling of the orbitals or slight distortion can give a site a gradient or an asymmetry that the structure's symmetry forbids. Where it makes a site's atoms differ, the largest is given. An NQR line leaves out the hyperfine field of that order, which would split it."], "caution": "Some of these results are doubtful; see the notes after them.", "values": {"sites": {"Ca1": {"Vzz_1e21_V_per_m2": -0.47, "asymmetry": 0.0, "isotope": "43Ca", "quadrupole_coupling_size_MHz": 0.463, "highest_NQR_line_MHz": 0.099}, "Ca2": {"Vzz_1e21_V_per_m2": -0.93, "asymmetry": 0.0, "isotope": "43Ca", "quadrupole_coupling_size_MHz": 0.922, "highest_NQR_line_MHz": 0.198}, "Y": {"Vzz_1e21_V_per_m2": 2.33, "asymmetry": 0.0}, "Au": {"Vzz_1e21_V_per_m2": -4.46, "asymmetry": 0.0, "Vzz_axis": "along c", "isotope": "197Au", "quadrupole_coupling_size_MHz": 59.0, "highest_NQR_line_MHz": 29.5}}}, "structure": {"cell": {"a": 3.668, "c": 9.498}, "sites": [["Ca", "1a", 0, 0, 0], ["Ca", "1b", 0.5, 0.5, 0.3337], ["Y", "1a", 0, 0, 0.6402], ["Au", "1b", 0.5, 0.5, 0.7969]], "relaxed_in": "r²SCAN", "starting_structure": "a calculated one from the Alexandria database"}, "ground_state": {"method": "r²SCAN", "program": "dft", "energy_above_hull_meV_per_atom": 86, "magnetic_order": "ferromagnetic", "kind_of_order_is_decided_in_this_method": false}, "notes_on_the_results": {"notes": ["By Löwdin's projections in the DFT code, Au's d orbitals hold 9.61 electrons, and dxy + dx²−y² − (dxz + dyz)/2 − dz² is −0.01, with z along the axis of Vzz. These counts move charge from anions to cations, so they compare only between sites with like neighbours, and to about 0.03 electron. A positive imbalance makes Vzz more positive, but uneven p orbitals, which aren't counted, often outweigh it.", "The gradient at Au is less sure than the known error says. Those of linear gold(I) were 11 to 38% too small, and those of square-planar gold(III) up to 1.9 mm/s off, most of all where the measured one is near zero.", "At Ca1, Ca2 and Y, a coarser mesh of k-points may change the gradient by up to a quarter, or by 0.04 × 10²¹ V/m² where it is small.", "The remaining notes are on the crystal's structure and ground state.", "The magnetic order is undecided, since no order with opposed spins was tried. DFT often gives a metal weak moments that the real one lacks, so this one's may not be real."]}, "run_times": {"this_property": ["r²SCAN single point with electric field gradients (4 atoms, 7,744 k-points, spin-polarised): 3.5 min on 16 vCPUs (Intel Xeon).", "r²SCAN single point with electric field gradients on a coarser k-mesh as a check (4 atoms, 2,904 k-points, spin-polarised): 4.5 min on 4 vCPUs (Intel Xeon).", "r²SCAN single point (4 atoms, 1,620 k-points, spin-polarised): 3.1 min on 4 vCPUs (Intel Xeon).", "Together these used 87 vCPU-minutes."]}}